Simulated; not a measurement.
{"material": "HfO2 with La on 6.25% of the cation sites and Ta on 6.25% of the cation sites, as a (001) film at -2% biaxial strain", "wanted": "its permittivity, stiffness and piezoelectric constants", "series": ["Fluorite oxides with 2 La on cation sites and 2 Ta on cation sites, in a cell of 32 formula units, as a (001) film at -2% strain: the host changes", "HfO2 with 2 X on cation sites and 2 Ta on cation sites, in a cell of 32 formula units, as a (001) film at -2% strain: the element X changes", "HfO2 with 2 La on cation sites and 2 Ta on cation sites, in a cell of 32 formula units, as a (001) film: the strain changes"], "method": "Plane-wave PAW DFT in our DFT code, at 0 K, in a neutral periodic cell of 32 formula units, Hf28La2Ta2O64, with a smooth cutoff centred at 570 eV (510 in HSE06). Structures were searched with the learned potential PET-MAD, and relaxed on the forces of r²SCAN+rVV10. The cations are in one fixed quasi-random arrangement. The search for the tetragonal phase leans against forms in which Hf and Zr lose their eighth bond, so such a form can lie lower. The film is a bulk cell with no surfaces, whose plane is held at this strain from the same composition's stress-free polar phase (positive is tensile). It can stretch and shear out of that plane. The other phases are clamped to that plane, each in the lowest of the orientations that fit it best. One that wasn't found may last in an orientation that fits less well. Values in r²SCAN, PBEsol and LDA are each relaxed again in that functional, on its own lattice. Gaps are between the last filled and the first empty level on four k-points that include Γ, after a search for lower electronic states, and HSE06's are on the r²SCAN+rVV10 structures. Optical permittivities and Born charges are by perturbation theory, on k-points that our DFT code refines. The ions' harmonic response, the stiffness and the Berry phases are by finite differences on the k-point (¼, ¼, ¼).", "definitions": "Permittivities are relative and at fixed strain, stiffnesses are at fixed field, and piezoelectric constants are the proper ones. All are those of one domain, with no part from moving walls, hopping defects or a change of phase. Axes 1, 2 and 3 are x, y and z, which lie along or near each cell's a, b and c. In the polar phase a is the long axis, and c points along the polarisation as counted from the fluorite structure. The tetragonal phase has a cell like the fluorite's, and its fourfold axis is that of its largest shift, which is usually a. d33f is along the normal of the film, with the plane across it clamped. A mean is a third of the trace. Stiffnesses are the slopes of the stress in the strained state, and C13 is that of σ3. The effective polar frequency is that at which one vibration with all the Born charges' strength would give the ions' part of the permittivity. The shifts are means along axis 3, for a field or a strain along it, and linearity is tested only there. Coordinations are Hoppe's effective ones.", "known_errors": ["Mean errors of r²SCAN+rVV10 against measurements at room temperature, with marks that were set beforehand: monoclinic and polar fluorites' static permittivity, 17% on 4 values (mark 25%); bulk yttria-stabilised zirconia's static permittivity, 21% on 4 values (mark 20%) and 44% on 1 change with doping, which misses; doped tetragonal and cubic films' static permittivity, 41% on 6 values (mark 25%), which misses; yttria-stabilised zirconia's optical permittivity, 9% on 1 value (mark 10%).", "For HfO2 and its alloys alone, the sizes were off by these amounts: static permittivity −31 to +145% (8 values).", "For ZrO2 and its alloys alone, the sizes were off by these amounts: static permittivity −11 to +27% (6 values); optical permittivity +9% (1 value).", "Laboratories differ by up to about half on these permittivities. Stiffnesses, piezoelectric constants, strained films and uncompensated vacancies weren't checked against measurements.", "Against denser k-meshes, in one or two doped cells, the semilocal permittivities, stiffnesses and e33 moved by 0.2% at most, and the shears' e by under 2%, but the one k-point splits tetragonal HfO2's two equal principal values by up to 6%.", "In 16 polar cells VASP, along our DFT code's patterns of shifts, differed on average by 2.9% in the ions' part of ε33, 3.7% in e33 and 0.6% in C33.", "In 3 doped hafnias, the standard deviation between two or three quasi-random arrangements was 0 to 2% in the monoclinic phase's mean static permittivity, 1 to 5% in the polar one's, 18 to 39% in the tetragonal one's and 7 to 43% in e33.", "In 5 doped zirconias, the standard deviation between two or three quasi-random arrangements was 0 to 1% in the monoclinic phase's mean static permittivity, 1 to 10% in the polar one's, 2 to 7% in the tetragonal one's and 3 to 32% in e33."], "doubts": ["Some of these results are doubtful; see the notes after them."], "phases": {"polar orthorhombic (Pca2₁)": {"mean_static_permittivity": {"r²SCAN+rVV10": 21.4, "r²SCAN": 21.9, "PBEsol": 22.7, "LDA": 21.7}, "static_permittivity_normal_to_the_film": {"r²SCAN+rVV10": 22.6, "r²SCAN": 23.1, "PBEsol": 23.6, "LDA": 22.5}, "static_permittivity_11_22_33": {"r²SCAN+rVV10": [18.8, 22.7, 22.6], "r²SCAN": [19.3, 23.4, 23.1], "PBEsol": [19.9, 24.5, 23.6], "LDA": [19.1, 23.6, 22.5]}, "mean_optical_permittivity": {"r²SCAN+rVV10": 4.81, "r²SCAN": 4.78, "PBEsol": 5.22, "LDA": 5.25}, "e33_C_per_m2": {"r²SCAN+rVV10": -1.0, "r²SCAN": -0.79, "PBEsol": -0.9, "LDA": -1.11}, "e31_C_per_m2": {"r²SCAN+rVV10": -1.03, "r²SCAN": -1.17, "PBEsol": -0.97, "LDA": -0.81}, "e32_C_per_m2": {"r²SCAN+rVV10": -1.37, "r²SCAN": -1.32, "PBEsol": -1.29, "LDA": -1.27}, "e15_C_per_m2": {"r²SCAN+rVV10": -0.03, "r²SCAN": -0.06, "PBEsol": -0.01, "LDA": 0.04}, "e24_C_per_m2": {"r²SCAN+rVV10": 0.86, "r²SCAN": 0.85, "PBEsol": 0.91, "LDA": 0.95}, "d33f_pm_per_V": {"r²SCAN+rVV10": -2.49, "r²SCAN": -1.96, "PBEsol": -2.31, "LDA": -2.76}, "C11_C22_C33_GPa": {"r²SCAN+rVV10": [447, 415, 415], "r²SCAN": [432, 414, 418], "PBEsol": [427, 398, 402], "LDA": [457, 417, 419]}, "C23_C13_C12_GPa": {"r²SCAN+rVV10": [158, 146, 199], "r²SCAN": [156, 140, 190], "PBEsol": [154, 145, 192], "LDA": [165, 161, 209]}, "C44_C55_C66_GPa": {"r²SCAN+rVV10": [96, 101, 148], "r²SCAN": [95, 96, 143], "PBEsol": [89, 93, 139], "LDA": [93, 101, 148]}, "gap_eV": {"r²SCAN+rVV10": 4.15, "r²SCAN": 4.16, "PBEsol": 3.65, "LDA": 3.64, "HSE06": 5.31}, "lattice_constants_A": {"r²SCAN+rVV10": [5.15, 4.957, 5.152], "r²SCAN": [5.168, 4.968, 5.165], "PBEsol": [5.146, 4.955, 5.152], "LDA": [5.099, 4.917, 5.111]}, "what_explains_them_in_r²SCAN+rVV10": {"angles_deg": [89.4, 89.7, 90.0], "volume_per_cation_site_A3": 32.88, "density_g_per_cm3": 10.513, "by_element": {"La": {"coordination": 6.8, "bond_A": 2.347, "bader_charge_e": 2.14, "mean_born_charge_e": 4.37, "shift_against_O_pm_per_MV_per_cm": 0.96, "shift_against_O_pm_per_percent_of_strain": -1.83}, "Hf": {"coordination": 6.7, "bond_A": 2.118, "bader_charge_e": 2.72, "mean_born_charge_e": 5.23, "shift_against_O_pm_per_MV_per_cm": 0.71, "shift_against_O_pm_per_percent_of_strain": -0.8}, "Ta": {"coordination": 6.6, "bond_A": 2.036, "bader_charge_e": 3.04, "mean_born_charge_e": 6.21, "shift_against_O_pm_per_MV_per_cm": 0.65, "shift_against_O_pm_per_percent_of_strain": -0.83}, "O": {"coordination": 3.3, "bond_A": 2.115, "bader_charge_e": -1.35, "mean_born_charge_e": -2.62}}, "mean_stress_in_the_plane_GPa": -9.8, "anions'_mean_polar_shift_A": 0.293, "effective_polar_frequency_per_cm": 313, "ions'_part_of_the_permittivity_33": {"linear": 17.8, "between fields of ±1 MV/cm": 17.8}, "with_the_ions_clamped": {"e33_C_per_m2": 0.66, "C33_GPa": 463}, "ions'_part_of_e33_C_per_m2": {"linear": -1.66, "between strains of ±0.5%": -1.66}}}, "tetragonal (P4₂/nmc)": {"orientation": "It has its fourfold axis along the film's normal.", "mean_static_permittivity": {"r²SCAN+rVV10": 29.6, "r²SCAN": 26.9, "PBEsol": 27.8, "LDA": 31.2}, "static_permittivity_normal_to_the_film": {"r²SCAN+rVV10": 18.8, "r²SCAN": 18.3, "PBEsol": 19.6, "LDA": 20.2}, "static_permittivity's_principal_values": {"r²SCAN+rVV10": [18.6, 34.5, 35.7], "r²SCAN": [18.2, 30.9, 31.6], "PBEsol": [19.5, 30.1, 33.7], "LDA": [20.1, 34.5, 38.9]}, "mean_optical_permittivity": {"r²SCAN+rVV10": 4.72, "r²SCAN": 4.66, "PBEsol": 5.12, "LDA": 5.18}, "gap_eV": {"r²SCAN+rVV10": 4.41, "r²SCAN": 4.45, "PBEsol": 3.92, "LDA": 3.9, "HSE06": 5.57}, "lattice_constants_A": {"r²SCAN+rVV10": [5.15, 4.957, 5.295], "r²SCAN": [5.168, 4.968, 5.355], "PBEsol": [5.146, 4.955, 5.297], "LDA": [5.099, 4.917, 5.214]}, "share_of_Hf_and_Zr_with_eight_bonds_of_those_that_vacancies_allow": {"r²SCAN+rVV10": 0.32, "r²SCAN": 0.14, "PBEsol": 0.25, "LDA": 0.46}, "what_explains_them_in_r²SCAN+rVV10": {"angles_deg": [93.3, 89.2, 90.0], "volume_per_cation_site_A3": 33.74, "density_g_per_cm3": 10.246, "by_element": {"La": {"coordination": 7.7, "bond_A": 2.402, "bader_charge_e": 2.16, "mean_born_charge_e": 4.26, "shift_against_O_pm_per_MV_per_cm": 0.58}, "Hf": {"coordination": 6.3, "bond_A": 2.114, "bader_charge_e": 2.73, "mean_born_charge_e": 5.22, "shift_against_O_pm_per_MV_per_cm": 0.55}, "Ta": {"coordination": 5.2, "bond_A": 1.957, "bader_charge_e": 3.0, "mean_born_charge_e": 6.11, "shift_against_O_pm_per_MV_per_cm": 0.51}, "O": {"coordination": 3.1, "bond_A": 2.112, "bader_charge_e": -1.35, "mean_born_charge_e": -2.61}}, "mean_stress_in_the_plane_GPa": -5.3, "anions'_mean_tetragonal_shift_along_a_b_c_A": [0.06, 0.05, 0.31], "effective_polar_frequency_per_cm": 250, "ions'_part_of_the_permittivity_33": {"linear": 14.2, "between fields of ±1 MV/cm": 14.2}}}, "monoclinic (P2₁/c)": {"orientation": "It has its long axis (when stress-free) along the film's normal and its twofold axis in the film's plane.", "mean_static_permittivity": {"r²SCAN+rVV10": 18.5, "r²SCAN": 18.9, "PBEsol": 19.2, "LDA": 18.0}, "static_permittivity_normal_to_the_film": {"r²SCAN+rVV10": 15.5, "r²SCAN": 15.8, "PBEsol": 16.0, "LDA": 15.2}, "static_permittivity's_principal_values": {"r²SCAN+rVV10": [15.3, 19.0, 21.3], "r²SCAN": [15.4, 19.7, 21.7], "PBEsol": [15.8, 19.8, 22.0], "LDA": [15.0, 18.8, 20.2]}, "mean_optical_permittivity": {"r²SCAN+rVV10": 4.67, "r²SCAN": 4.62, "PBEsol": 5.05, "LDA": 5.1}, "gap_eV": {"r²SCAN+rVV10": 4.08, "r²SCAN": 4.11, "PBEsol": 3.57, "LDA": 3.51, "HSE06": 5.21}, "lattice_constants_A": {"r²SCAN+rVV10": [5.15, 4.957, 5.377], "r²SCAN": [5.168, 4.968, 5.418], "PBEsol": [5.146, 4.955, 5.392], "LDA": [5.099, 4.917, 5.316]}, "what_explains_them_in_r²SCAN+rVV10": {"angles_deg": [97.7, 89.9, 90.0], "volume_per_cation_site_A3": 34.0, "density_g_per_cm3": 10.166, "by_element": {"La": {"coordination": 6.6, "bond_A": 2.324, "bader_charge_e": 2.13, "mean_born_charge_e": 4.35, "shift_against_O_pm_per_MV_per_cm": 0.54}, "Hf": {"coordination": 6.6, "bond_A": 2.11, "bader_charge_e": 2.71, "mean_born_charge_e": 5.18, "shift_against_O_pm_per_MV_per_cm": 0.44}, "Ta": {"coordination": 6.3, "bond_A": 2.025, "bader_charge_e": 3.03, "mean_born_charge_e": 6.23, "shift_against_O_pm_per_MV_per_cm": 0.42}, "O": {"coordination": 3.3, "bond_A": 2.109, "bader_charge_e": -1.35, "mean_born_charge_e": -2.6}}, "mean_stress_in_the_plane_GPa": -9.6, "effective_polar_frequency_per_cm": 339, "ions'_part_of_the_permittivity_33": {"linear": 11.0, "between fields of ±1 MV/cm": 11.0}}}}, "changes": {"from": "HfO2 with La on 6.25% of the cation sites and Ta on 6.25% of the cation sites, as a (001) film at 0% biaxial strain", "the polar phase's static permittivity normal to the film": {"r²SCAN+rVV10": -0.7, "r²SCAN": -1.2, "PBEsol": -0.7, "LDA": -0.3, "methods_agree_on_the_sign": "yes"}, "the polar phase's e33, in C/m²": {"r²SCAN+rVV10": 0.56, "r²SCAN": 0.66, "PBEsol": 0.57, "LDA": 0.5, "methods_agree_on_the_sign": "yes"}, "the polar phase's d33 with its plane clamped, in pm/V": {"r²SCAN+rVV10": 1.7, "r²SCAN": 1.89, "PBEsol": 1.78, "LDA": 1.6, "methods_agree_on_the_sign": "yes"}, "the monoclinic phase's static permittivity normal to the film, with its long axis (when stress-free) along the film's normal and its twofold axis in the film's plane": {"r²SCAN+rVV10": -0.1, "r²SCAN": -0.3, "PBEsol": -0.3, "LDA": -0.2, "methods_agree_on_the_sign": "too close to tell"}}, "r²SCAN+rVV10_structure_of_the_polar_phase": {"cell_A": [[10.3, 0.0, 0.0], [0.0, 9.914, 0.0], [0.048, 0.11, 10.304]], "fractional_positions": {"La": "0.9930 0.9993 0.9949; 0.4918 0.5006 0.4969", "Hf": "0.9830 0.9913 0.4997; 0.0150 0.7552 0.7463; 0.0158 0.7580 0.2513; 0.9845 0.4894 0.0005; 0.9819 0.4911 0.5003; 0.0181 0.2611 0.7459; 0.0183 0.2621 0.2561; 0.7634 0.9889 0.7494; 0.7668 0.9876 0.2511; 0.7356 0.7599 0.0024; 0.7341 0.7642 0.5037; 0.7662 0.4903 0.2471; 0.7293 0.2590 0.0028; 0.7344 0.2540 0.4976; 0.4817 0.9897 0.9992; 0.4835 0.9904 0.5018; 0.5145 0.7616 0.7534; 0.5174 0.7627 0.2470; 0.4832 0.4920 0.0001; 0.5151 0.2575 0.7511; 0.2652 0.9884 0.7487; 0.2643 0.9892 0.2493; 0.2332 0.7531 0.9972; 0.2296 0.7613 0.4998; 0.2660 0.4873 0.7517; 0.2645 0.4905 0.2482; 0.2343 0.2616 0.0034; 0.2342 0.2589 0.5008", "Ta": "0.7669 0.4878 0.7530; 0.5153 0.2558 0.2493", "O": "0.8636 0.8416 0.8654; 0.8781 0.8532 0.6233; 0.8707 0.8525 0.3765; 0.8699 0.8411 0.1328; 0.9310 0.5775 0.8097; 0.8075 0.5843 0.5771; 0.9305 0.5871 0.3188; 0.8122 0.5826 0.0638; 0.8631 0.3521 0.8723; 0.8817 0.3541 0.6253; 0.8667 0.3551 0.3766; 0.8810 0.3534 0.1258; 0.9267 0.0912 0.7899; 0.8104 0.0842 0.5595; 0.9311 0.0906 0.3196; 0.8025 0.0947 0.0792; 0.6186 0.8895 0.8772; 0.6281 0.9103 0.6266; 0.6195 0.8951 0.3764; 0.6290 0.8985 0.1247; 0.6866 0.6487 0.8145; 0.5693 0.6856 0.5803; 0.6770 0.6519 0.3309; 0.5673 0.6618 0.0661; 0.6209 0.4000 0.8730; 0.6467 0.3848 0.6365; 0.6220 0.3798 0.3587; 0.6267 0.3936 0.1240; 0.6771 0.1546 0.8298; 0.5602 0.1669 0.5648; 0.6754 0.1561 0.3155; 0.5555 0.1644 0.0759; 0.3687 0.8527 0.8762; 0.3798 0.8549 0.6274; 0.3692 0.8545 0.3750; 0.3839 0.8515 0.1228; 0.4344 0.5881 0.8183; 0.3022 0.5970 0.5812; 0.4290 0.5907 0.2900; 0.3117 0.5805 0.0594; 0.3725 0.3516 0.8780; 0.3711 0.3419 0.6326; 0.3693 0.3409 0.3635; 0.3831 0.3484 0.1268; 0.4316 0.0863 0.8169; 0.3133 0.0842 0.5639; 0.4370 0.0909 0.3109; 0.3112 0.0838 0.0656; 0.1278 0.8809 0.8616; 0.1280 0.8963 0.6220; 0.1163 0.8975 0.3739; 0.1424 0.8804 0.1325; 0.1755 0.6488 0.8231; 0.0558 0.6651 0.5638; 0.1817 0.6580 0.3232; 0.0588 0.6623 0.0659; 0.1174 0.3900 0.8772; 0.1287 0.3990 0.6254; 0.1201 0.3969 0.3787; 0.1301 0.4073 0.1264; 0.1762 0.1522 0.8299; 0.0656 0.1636 0.5671; 0.1840 0.1579 0.3232; 0.0743 0.1789 0.0874"}}, "notes_on_the_results": {"doubts": ["In every method the tetragonal cell has distorted with the cell's own period, and only 14 to 46% of the Hf and Zr that could have eight bonds keep them. That can halve its permittivity."]}, "run_times": ["one phase's search with PET-MAD, and its r²SCAN+rVV10 relaxations in our DFT code, 6 runs (96 atoms): 212 to 869 s each on 8 vCPUs (AMD EPYC).", "one phase's r²SCAN+rVV10 relaxations in our DFT code as a clamped film, with starts and steps from PET-MAD, 3 runs (96 atoms): 177 to 582 s each on 8 vCPUs (Intel Xeon).", "r²SCAN+rVV10 relaxations and responses to fields and strains, for 3 phases, in our DFT code (96 atoms): 8,245 s on 16 vCPUs (Intel Xeon).", "the phases relaxed again in r²SCAN, in our DFT code, with steps from PET-MAD (96 atoms): 296 s on 8 vCPUs (Intel Xeon).", "r²SCAN relaxations and responses to fields and strains, for 3 phases, in our DFT code (96 atoms): 6,034 s on 16 vCPUs (Intel Xeon).", "the phases relaxed again in PBEsol, in our DFT code, with steps from PET-MAD (96 atoms): 299 s on 8 vCPUs (Intel Xeon).", "PBEsol relaxations and responses to fields and strains, for 3 phases, in our DFT code (96 atoms): 4,275 s on 16 vCPUs (Intel Xeon).", "the phases relaxed again in LDA, in our DFT code, with steps from PET-MAD (96 atoms): 664 s on 8 vCPUs (Intel Xeon).", "LDA relaxations and responses to fields and strains, for 3 phases, in our DFT code (96 atoms): 2,389 s on 16 vCPUs (Intel Xeon).", "HSE06 single points in our DFT code, with a search for lower electronic states (96 atoms): 1,057 s on 16 vCPUs (AMD EPYC)."]}